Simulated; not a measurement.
{"formula": "C8H9ClO2", "space_group": "Pnma", "property": "effective masses", "method": {"name": "r²SCAN+rVV10 without spin–orbit coupling or phonons, as the bare bands' conductivity masses, averaged over each edge's carriers at 300 K", "program": "The DFT code and BoltzTraP2 26.3.1", "known_error": "We have no test on crystals of molecules or on bands as narrow as its electrons', whose masses depend strongly on the functional, and whose real carriers often hop as small polarons."}, "notes": ["A carrier's mass is the harmonic mean over directions.", "The distance to the next band is the least at one k-point, among the states within 0.1 eV of the edge.", "Values are capped at 50 mₑ. A heavier mass is only rough, and the interpolation's noise can make it far too light.", "Coordinates of k are in the reciprocal axes of the conventional cell.", "The remaining notes are on the crystal's structure and ground state.", "In a crystal of molecules, the gap in r²SCAN+rVV10 was typically 35 to 45% narrower than by G₀W₀ in our tests."], "values": {"electron_mass_mₑ": 4.5, "electron_masses_by_direction_mₑ": {"along c": 2.5, "along a": 3.9, "along b": "over 50"}, "electron_density_of_states_mass_mₑ": 7.2, "effective_density_of_conduction_states_at_300_K_per_cm3": 4.9e+20, "conduction_bottom_at": "zone-boundary point k = (0, 0.5, 0.5)", "distance_to_the_next_conduction_band_eV": 0.0, "hole_mass_mₑ": 2.6, "hole_masses_by_direction_mₑ": {"along c": 1.9, "along a": 2.4, "along b": 4.9}, "hole_density_of_states_mass_mₑ": 2.7, "effective_density_of_valence_states_at_300_K_per_cm3": 1.1e+20, "valence_top_at": "Γ", "distance_to_the_next_valence_band_eV": 0.0}, "structure": {"cell": {"a": 11.882, "b": 13.297, "c": 4.756}, "sites": [["C", "4c", 0.0804, 0.25, 0.1119], ["C", "4c", 0.4158, 0.25, 0.8026], ["C", "8d", 0.0411, 0.1587, 0.0134], ["C", "8d", 0.0416, 0.6599, 0.1953], ["C", "8d", 0.1614, 0.5618, 0.4907], ["H", "4c", 0.3533, 0.25, 0.9677], ["H", "8d", 0.0702, 0.0874, 0.0948], ["H", "8d", 0.1321, 0.5938, 0.689], ["H", "8d", 0.1781, 0.0182, 0.5177], ["H", "8d", 0.238, 0.6004, 0.4227], ["O", "8d", 0.0763, 0.5678, 0.2805], ["Cl", "4c", 0.1841, 0.25, 0.3722]], "relaxed_in": "r²SCAN+rVV10", "starting_structure": "a measured one from the Crystallography Open Database"}, "ground_state": {"method": "r²SCAN+rVV10", "program": "dft", "energy_above_hull_meV_per_atom": 241, "magnetic_order": "none"}, "notes_on_the_results": {"notes": ["Electrons, whose edge lies at the zone-boundary point k = (0, 0.5, 0.5): 2.47 mₑ along c, 3.93 along a and 240 along b, with a harmonic mean of 4.52. Their density-of-states mass, with all bands and valleys, is 7.21 mₑ. Two bands meet at the edge, to within 5 meV.", "The remaining notes are on the crystal's structure and ground state.", "Its volume ends 5% smaller than in the measured structure from which it began. The calculation leaves out thermal and zero-point expansion."]}, "run_times": {"this_property": ["r²SCAN+rVV10 single point with band energies, 7 runs (80 atoms, 12 k-points): from 7 s (bands at 10 k-points) to 1.8 min (bands at 151 k-points) on 16 vCPUs, summing to 5.8 min.", "BoltzTraP2, band interpolation and Boltzmann transport (80 atoms, 12 bands, 365 irreducible k-points): 7 s on 4 vCPUs (AMD EPYC).", "Together these used 94 vCPU-minutes."]}}